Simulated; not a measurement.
{"formula": "Cs3NpSb2Te6", "space_group": "C2/m", "property": "magnetic ground state among collinear orders", "method": {"name": "r²SCAN+rVV10", "program": "dft", "known_error": "On compounds of Ce, Yb and the actinides in our tests, it told rightly whether a magnet has a net moment or is an antiferromagnet in 29 of 41, and gave moments to 30 of 43 that have no magnetic order."}, "notes": ["The moments are spins alone, and a site's is that within a sphere whose radius is about 0.4 of its atom's shortest bond.", "The values with spin–orbit coupling rest on a further run, with no atom moved and the spins started along c. All the others leave it out. A small change in an actinide's spin doesn't show that the coupling matters little.", "A partly filled 5f shell has several states in r²SCAN, and a calculation can end in one that is up to 0.1 eV per atom above the lowest, with another gap and another ranking of the magnetic orders.", "The moments on neptunium are the spins alone, without the orbital moment, which opposes the spin and is usually as large or larger. The real moments on neptunium, and their order, may be quite different, or they may vanish.", "With moments on an open 5f shell, the gap in r²SCAN+rVV10 was typically one to two thirds of HSE06's in our tests, both without spin–orbit coupling, which may narrow them.", "With spin–orbit coupling a gap in r²SCAN+rVV10 is usually too narrow, so it needn't be nearer the real one than the gap without.", "The nearest spins form triangles, whose three spins can't all be opposed. So a non-collinear order, which this search leaves out, may be lower."], "caution": "Some of these results are doubtful; see the notes after them.", "structure": {"cell": {"a": 7.876, "b": 13.641, "c": 9.248, "beta": 106.51}, "sites": [["Cs", "2a", 0, 0, 0], ["Cs", "4g", 0, 0.3366, 0], ["Np", "2d", 0, 0.5, 0.5], ["Sb", "4h", 0, 0.1669, 0.5], ["Te", "4i", 0.223, 0, 0.6906], ["Te", "8j", 0.2345, 0.3298, 0.6923]], "relaxed_in": "r²SCAN+rVV10", "starting_structure": "a calculated one from the Alexandria database"}, "values": {"magnetic_order": "antiferromagnetic", "kind_of_order_is_decided_in_this_method": true, "net_moment_μB_per_formula_unit": 0.0, "site_moments_μB": {"Np": [3.84, -3.84]}, "with_spin_orbit": {"sizes_of_spin_moments_μB": {"Np": 3.71}}, "without_it_on_the_same_k_points": {"sizes_of_spin_moments_μB": {"Np": 3.85}}, "list_of_orders": [{"order": "the ground state's order (spins opposed in 2/3 of the Np–Np pairs at 7.88 Å and none at 9.25 Å)", "energy_meV_per_magnetic_atom": -0.6}, {"order": "spins opposed in 2/3 of the Np–Np pairs at 7.88 Å and all at 9.25 Å", "energy_meV_per_magnetic_atom": -0.6}, {"order": "parallel spins", "energy_meV_per_magnetic_atom": 0}, {"order": "spins opposed in none of the Np–Np pairs at 7.88 Å and all at 9.25 Å", "energy_meV_per_magnetic_atom": 0.0}]}, "ground_state": {"method": "r²SCAN+rVV10", "program": "dft", "energy_above_hull_meV_per_atom": 21}, "notes_on_the_results": {"notes": ["By their coarse meshes of k-points, the list's energies can be several meV off.", "Spins are opposed in 2/3 of the Np–Np pairs at 7.88 Å and in none at 9.25 Å. The spins form alternating (110) layers, 6.6 Å apart. With its spins parallel, the net moment is 4.00 μB per formula unit, which counts the spin outside the spheres too. The spins lie 7.9 Å or more apart and hardly couple, so they would be paramagnetic at all but the lowest temperatures.", "This is the lowest state found from six collinear starts. The list's distances and energies, per Np, are from rougher runs with fewer k-points, on the structure relaxed from parallel spins. With the full k-points, and relaxed only where that promised a gain, this state lies 0.6 meV per Np below parallel spins. Relaxing this order promised next to no gain, so its structure is the one to which the parallel start relaxed.", "The ground state's band edges weren't searched for again with spin–orbit coupling, so its gap with that may be too wide."]}}